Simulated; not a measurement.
{"film": "amorphous In–Ga–Zn oxide (In:Ga:Zn = 4:2:3)", "defect": "an oxygen vacancy", "method": "Plane-wave PAW DFT in VASP 6.6.1, with the potentials In_d, Ga_d_GW, Zn, O and H, at 450 eV, in a periodic amorphous cell of about 72 metal atoms, made self-consistent at the one k-point (¼, ¼, ¼). Each run begins with a rough one in PBEsol, which in a charged cell gives a BRMIX warning, as it starts from neutral atoms. Every run is a single point at a structure that r²SCAN relaxed in our DFT code, in a cell that a learned potential had quenched. A defect's structure is a minimum from a search about one site. It needn't be the lowest there, nor its charge the stable one. The cell has one defect for about 100 O, and a uniform background cancels any charge. Its O are matched to the perfect film's by the least movement, which also names any vacant site, and a distance from the defect is from the nearest of that site and its H. r²SCAN and LAK are meta-GGAs, and HSE06 is a screened hybrid. A hyperfine coupling, as ESR or ENDOR sees it, is between the cell's one unpaired electron and a nucleus, with the atoms at rest, scalar relativity and no spin–orbit coupling. It has an isotropic (Fermi contact) part and a dipolar one, and its principal values include both. The core's polarisation is included for O, and left out for the metals. The nuclear g-factors are 5.586 for ¹H, −0.758 for ¹⁷O, 1.231 for ¹¹⁵In, 1.344 for ⁶⁹Ga and 0.350 for ⁶⁷Zn, from PySCF's table. An atom's spin is that within its own sphere, so the atoms' spins add up to less than one, and H's small sphere holds only about 37% of a neutral H atom's. The spread is the share of the atoms over which the spin lies, by the participation ratio of their spins' sizes. The pattern's standard deviation is that in field of all the ESR lines together, resolved splittings included, from the couplings of all the cell's In, Ga and H, taken as those isotopes, over all directions, at a g of 2 and in a much greater field. It isn't one line's width, and where one nucleus gives most of it, ESR may see separate lines. In, Ga and Zn count as bonded to O within 2.65, 2.35 and 2.5 Å, and to H within 2.45, 2.2 and 2.25, and H to O within 1.3.", "film's_making": "The film is modelled by 6 cubic, periodic and stoichiometric cells of 168 atoms, with no surface and no hydrogen of their own. A learned potential cooled each from a melt, at 10 K/ps from 1,900 to 700 K, at no pressure. 2 more of this film's cells were dropped for beginning to crystallise. r²SCAN relaxed the cells to zero pressure, though a cube keeps a shear stress of about 1 GPa, and aged them: it put a vacancy (neutral, and +2) or a proton at each O, or a hydride beside each metal atom, relaxed, undid that and relaxed again, and kept any form that was over 0.04 eV lower with no O–O or metal–metal bond. A wider search can still find lower ones. A sputtered or ALD film isn't made so, and its structure may differ.", "known_errors": "Such a form is almost never the stable one, and many sites have none. Of about 2,100, 99% lay over the mean of the two neighbouring charges in HSE06, and a neutral H atom by 1.7 to 3.2 eV. In eight small radicals in r²SCAN, each element's largest principal values were on average within 3% of those of PySCF with all electrons. In another, whose spin lies in a p orbital of O, r²SCAN's isotropic part there was 50% too large, and HSE06's 4%. At a Zn with spin in its d shell, the core's term that is left out can exceed the isotropic coupling. In six defects' cells in r²SCAN, four k-points moved the largest isotropic coupling by at most 3%, though in three the gap closed, so a larger cell, which wasn't tried, might not hold the electron so. LAK's and HSE06's values are at r²SCAN's structure, and would differ at their own. No second code has repeated a film.", "lab_check": "Against the largest principal values at ten nuclei, of interstitial Zn in ZnSe, H in CaF₂, muonium in MgO and the radicals ZnH, GaO and InO, HSE06's median miss was 5%, with eight within 30%, which passes our bars of 15% and three quarters. r²SCAN's was 5%, and LAK's 6%. But the only Ga and In among them, in GaO and InO, were 46 and 68% too small in HSE06, 30 and 44% in r²SCAN, and 10 and 12% in LAK. We found no measured coupling of a vacancy, or in a film.", "series": "Hyperfine couplings: oxygen vacancies in amorphous In–Ga–Zn oxide (In:Ga:Zn = 4:2:3)", "cell": {"name": "cell 6, site 152", "atoms_with_no_defect": "In32 Ga16 Zn24 O96", "side_Å": 13.03, "film's_density_g/cm³": 6.04}, "charge": "+1", "metals_about_the_vacant_site_in_the_perfect_film": "InGaZn2", "atoms_within_4_Å_of_the_defect_or_described_below,_by_their_numbers_in_this_cell,_xyz_in_Å": "the vacant site: 0.00 0.00 0.00; Ga 45: 0.22 -1.15 -1.19; Zn 59: -1.44 1.27 -0.75; Zn 56: -0.07 -1.54 1.55; In 26: 1.44 1.64 1.06; O 77: 0.23 0.43 2.38; O 140: -0.52 2.39 0.45; O 153: -0.60 -2.57 -0.17; O 146: 1.95 -1.52 -1.56; O 88: 1.89 -1.57 1.62; O 110: 2.31 1.66 -0.78; O 141: -2.81 0.08 -1.20; O 122: -0.87 -1.28 -2.66; Zn 70: 3.03 -1.76 0.07; O 98: -1.43 1.88 -2.75; In 1: -1.16 1.75 3.14; O 139: -3.37 -0.63 1.68; O 126: -1.15 -2.44 2.80; O 158: 3.09 0.91 2.23; In 8: -2.16 -2.85 -1.79; In 29: 2.77 -1.76 -3.42; In 17: -1.02 4.40 0.51", "electrons": "one more than O²⁻, OH⁻, H⁻ and H₂ need", "spin's_spread": {"r²SCAN": 0.046, "LAK": 0.044, "HSE06": 0.038}, "atom_with_the_most_spin_in_its_sphere": {"r²SCAN": "Ga 45", "LAK": "Ga 45", "HSE06": "Ga 45"}, "nuclei,_which_are_any_H_and_the_atoms_with_the_most_spin_or_contact_density": [{"nucleus": "⁶⁹Ga of atom 45", "neighbours": "O at 1.80, 1.83 and 1.93 Å; nearest metal Zn at 2.78 Å", "from_the_defect_Å": 1.67, "in_the_perfect_film": "O at 1.79, 1.82, 1.84 and 1.89 Å; nearest metal Zn at 2.81 Å", "moved_from_there_Å": 0.17, "spin_in_s,_p_and_d": {"r²SCAN": "0.090 0.103 0.008", "LAK": "0.094 0.105 0.007", "HSE06": "0.096 0.109 0.010"}, "isotropic_coupling_MHz": {"r²SCAN": 1732, "LAK": 1823, "HSE06": 1818}, "principal_values_MHz": {"r²SCAN": [1663, 1667, 1867], "LAK": [1748, 1752, 1968], "HSE06": [1745, 1749, 1961]}}, {"nucleus": "¹⁷O of atom 122", "neighbours_(and_how_many_O_each_metal_has)": "Ga at 1.83 Å (3 O), Zn at 2.17 Å (4 O), In at 2.21 Å (5 O), In at 2.22 Å (6 O)", "from_the_defect_Å": 3.08, "in_the_perfect_film": "Ga at 1.84 Å (4 O), In at 2.17 Å (5 O), In at 2.21 Å (5 O), Zn at 2.23 Å (4 O)", "moved_from_there_Å": 0.11, "spin_in_s,_p_and_d": {"r²SCAN": "0.003 0.056 0.000", "LAK": "0.004 0.058 0.000", "HSE06": "0.004 0.054 0.000"}, "isotropic_coupling_MHz": {"r²SCAN": -29.7, "LAK": -32.2, "HSE06": -30.8}, "principal_values_MHz": {"r²SCAN": [-18.1, -18.2, -52.6], "LAK": [-21.0, -21.2, -54.4], "HSE06": [-19.4, -19.8, -53.2]}}, {"nucleus": "¹⁷O of atom 146", "neighbours_(and_how_many_O_each_metal_has)": "Ga at 1.80 Å (3 O), Zn at 1.97 Å (4 O), In at 2.05 Å (5 O)", "from_the_defect_Å": 2.92, "in_the_perfect_film": "Ga at 1.79 Å (4 O), Zn at 1.99 Å (4 O), In at 2.03 Å (5 O)", "moved_from_there_Å": 0.07, "spin_in_s,_p_and_d": {"r²SCAN": "0.005 0.046 0.000", "LAK": "0.005 0.050 0.000", "HSE06": "0.005 0.045 0.000"}, "isotropic_coupling_MHz": {"r²SCAN": -44.3, "LAK": -45.4, "HSE06": -44.5}, "principal_values_MHz": {"r²SCAN": [-34.6, -34.9, -63.4], "LAK": [-35.6, -36.1, -64.5], "HSE06": [-34.9, -35.1, -63.4]}}, {"nucleus": "⁶⁷Zn of atom 59", "neighbours": "O at 1.87, 1.89 and 2.09 Å; nearest metal Ga at 2.97 Å", "from_the_defect_Å": 2.06, "in_the_perfect_film": "O at 1.87, 1.96, 1.97 and 2.35 Å; nearest metal In at 3.12 Å", "moved_from_there_Å": 0.3, "spin_in_s,_p_and_d": {"r²SCAN": "0.004 0.015 0.020", "LAK": "0.002 0.015 0.021", "HSE06": "0.006 0.016 0.017"}, "isotropic_coupling_MHz": {"r²SCAN": 17.3, "LAK": 7.6, "HSE06": 21.7}, "principal_values_MHz": {"r²SCAN": [10.1, 16.3, 25.6], "LAK": [-0.2, 6.3, 16.6], "HSE06": [14.8, 20.2, 30.2]}}, {"nucleus": "¹¹⁵In of atom 29", "neighbours": "O at 2.05, 2.10, 2.14, 2.14 and 2.29 Å; nearest metal Ga at 2.95 Å", "from_the_defect_Å": 4.74, "in_the_perfect_film": "O at 2.03, 2.11, 2.13, 2.14 and 2.25 Å; nearest metal Ga at 2.93 Å", "moved_from_there_Å": 0.03, "spin_in_s,_p_and_d": {"r²SCAN": "0.004 0.002 0.000", "LAK": "0.003 0.002 0.000", "HSE06": "0.004 0.002 0.000"}, "isotropic_coupling_MHz": {"r²SCAN": 117, "LAK": 96, "HSE06": 106}, "principal_values_MHz": {"r²SCAN": [114, 114, 123], "LAK": [93, 93, 102], "HSE06": [103, 103, 112]}}, {"nucleus": "¹¹⁵In of atom 17", "neighbours": "O at 2.04, 2.05, 2.07 and 2.08 Å; nearest metal Ga at 3.27 Å", "from_the_defect_Å": 4.55, "in_the_perfect_film": "O at 2.03, 2.04, 2.05 and 2.07 Å; nearest metal Ga at 3.26 Å", "moved_from_there_Å": 0.08, "spin_in_s,_p_and_d": {"r²SCAN": "0.003 0.002 0.000", "LAK": "0.003 0.003 0.000", "HSE06": "0.003 0.002 0.000"}, "isotropic_coupling_MHz": {"r²SCAN": 104, "LAK": 86, "HSE06": 89}, "principal_values_MHz": {"r²SCAN": [101, 102, 110], "LAK": [83, 83, 92], "HSE06": [86, 86, 95]}}], "ESR_pattern's_standard_deviation_mT": {"whole": {"r²SCAN": 71.6, "LAK": 74.3, "HSE06": 74.4}, "without_the_nucleus_that_adds_most": {"r²SCAN": 18.0, "LAK": 14.3, "HSE06": 15.8}}, "run_times": ["r²SCAN single point with spin, and hyperfine couplings, in VASP (167 atoms): 2,000 s on 16 vCPUs (AMD EPYC).", "LAK single point with spin, and hyperfine couplings, in VASP (167 atoms): 2,226 s on 16 vCPUs (AMD EPYC).", "HSE06 single point with spin, and hyperfine couplings, in VASP (167 atoms): 3,191 s on 32 vCPUs (AMD EPYC)."]}